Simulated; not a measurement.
{"formula": "Li2Au5Cd", "space_group": "I4/mmm", "property": "plasma frequency and Fermi velocity", "method": {"name": "r²SCAN", "program": "The DFT code and BoltzTraP2 26.3.1", "known_error": "In our tests on 28 metals, its plasma frequencies missed the measured ones by 13% in the median and were mostly too high, most of all in the magnets Fe and FeSn, at 1.7 and 2.6 times the measured."}, "notes": ["BoltzTraP2 interpolated the bands from 936 irreducible k-points. The sums over the Fermi surface are at 300 K, without spin–orbit coupling. The plasma frequency is Drude's, unscreened. All electrons are taken to have one mean free path λ, which isn't calculated. Correlations that make electrons heavier are left out."], "values": {"plasma_frequency_eV": 7.68, "rms_fermi_velocity_1e5_m_per_s": 11.5, "resistivity_times_mean_free_path_1e-16_ohm_m2": 10.0, "lowest_plasma_frequency_eV": 7.57, "highest_plasma_frequency_eV": 7.74, "resistivity_times_mean_free_path_along_best_axis_1e-16_ohm_m2": 9.78, "resistivity_times_mean_free_path_along_worst_axis_1e-16_ohm_m2": 10.5}, "structure": {"cell": {"a": 5.756, "c": 8.073}, "sites": [["Li", "4c", 0, 0.5, 0], ["Au", "2a", 0, 0, 0], ["Au", "8f", 0.25, 0.25, 0.25], ["Cd", "2b", 0, 0, 0.5]], "relaxed_in": "r²SCAN", "starting_structure": "a calculated one from the Alexandria database"}, "ground_state": {"method": "r²SCAN", "program": "dft", "energy_above_hull_meV_per_atom": 16, "magnetic_order": "none"}, "notes_on_the_results": {"notes": ["The plasma frequency is 7.74 eV in the ab plane and 7.57 along c, with a root mean square of 7.68. On their own k-mesh, these sums have 0.28 states per eV and atom at the Fermi level.", "The resistivity times λ is 9.78 × 10⁻¹⁶ Ω m² in the ab plane and 10.5 along c, with a harmonic mean of 10.0."]}, "run_times": {"this_property": ["r²SCAN single point with band energies, 2 runs (8 atoms, 7×7×7 k-mesh): 9 s (bands at 59 k-points) and 13 s (bands at 150 k-points) on 4 vCPUs (AMD EPYC).", "r²SCAN single point with band energies, 5 runs (8 atoms, 7×7×7 k-mesh): from 10 s (bands at 936 k-points) to 16 s (bands at 320 k-points) on 16 vCPUs, summing to 68 s.", "BoltzTraP2, band interpolation and Boltzmann transport, 4 runs (8 atoms, 4 bands): from 9 s (59 irreducible k-points) to 13 s (936 irreducible k-points) on 4 vCPUs (Intel Xeon), summing to 42 s.", "Together these used 22 vCPU-minutes."]}}